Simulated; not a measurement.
{"material": "amorphous SiO₂/largely crystalline HfO₂ with an oxide layer of 75% Ga and 25% Ba", "family": "dipole layers between amorphous silica and largely crystalline hafnia", "design": {"dopant": "Ga", "codopant": "Ba", "share": 25}, "added_cations_1e14_per_cm2": {"Ba": 1.81, "Ga": 5.44}, "method": "Learned potentials made this structure. NEP89 quenched the two films, and PET-MAD relaxed them, and then, with every mass set to 25 u, melted the middle of the stack at 5000 K, held it at 3200 K for 4.5 ps, cooled it to 1400 K in 9 ps and then to 100 K, and relaxed it. r²SCAN at 500 eV (PAW, Γ point, dipole correction) then relaxed it for up to 12 steps, towards 0.12 eV/Å. Atoms tagged 0 stayed where the potentials put them, and those tagged 2 moved as one body. The undoped stacks' and crystalline oxides' values were calculated beforehand in the DFT code, with the same PAW files. A threshold shift is the vacuum step of a blank, which is the same stack with a layer of HfO₂, less this stack's.", "check_against_measurements": "This method missed its check: for six elements, differences between mean shifts were 0.32 V off, where 0.25 was allowed and predicting no change gives 0.44. That supports a large change's direction, and not its size. The other quantities are unchecked. No measured shift was compared for Ba. No measured shift was compared for Ga.", "limits": "There is no silicon channel, gate metal or fixed charge, and the layer was put at the interface by hand. The potentials have no explicit long-range electrostatics. PET-MAD's energies favour large dipoles more than r²SCAN's do, so it probably exaggerates differences between layers. The slab's free faces can set its gap. The melt's height is fixed by an assumed volume for each oxide, which the added thickness mostly repeats.", "note": "This is one small glass. Its step scatters from glass to glass by 0.6 to 1.2 V, depending on the layer, so only the mean of many is a prediction. A state's shares are as the DFT code divides it among the atoms, and another division would give other shares.", "zero_of_the_shifts": "The blank only adds HfO₂ to HfO₂, which should shift nothing, yet its vacuum step lies 0.26 ± 0.05 V from that of the stack with no layer, for an unknown cause. So the zero of these shifts is unsure by about that much, and those from the blank were mostly more negative than the measured ones.", "threshold_shift_of_all_cells_V": {"mean": -0.39, "standard_error": 0.079, "cells": 128, "mean_from_the_stack_with_no_layer": -0.126}, "r2SCAN": {"vacuum_step_hafnia_less_silica_eV": -0.946, "slab_gap_eV": 4.102, "highest_filled_state_shares": {"O": 0.96, "Si": 0.0, "Hf": 0.01, "Ga": 0.02, "Ba": 0.0}, "lowest_empty_state_shares": {"O": 0.47, "Si": 0.02, "Hf": 0.46, "Ga": 0.05, "Ba": 0.01}, "threshold_shift_V": -1.057, "largest_force_left_eV_per_angstrom": 0.073, "dopants": {"Ba": {"effective_coordination_number": 7.55, "oxygen_bond_angstrom": 2.867, "share_of_its_oxygens_on_Si": 0.61, "share_of_its_oxygens_on_Hf": 0.5}, "Ga": {"effective_coordination_number": 4.07, "oxygen_bond_angstrom": 1.868, "share_of_its_oxygens_on_Si": 0.29, "share_of_its_oxygens_on_Hf": 0.81}}, "Si_O_Si_bridges": 42, "oxygens_on_one_Si": 12, "O_O_bonds": 0}, "structure_from_the_learned_potentials": {"cell_angstrom": [10.5, 10.5, 30.0], "elements": "O O Si O Si Si Si O O O O Si O O O O O O O Si O Si O Si O Si Si O O Si O Si O O O O O Si O O Si O Si Si O O Si O O O O Si Si O O O Si O Si O O O O O O O O Si O Si Si O Hf O O Hf O Hf O O Hf O Hf O O O O O Hf Hf O O Hf O O O O Hf O O Hf O O O O O O O Hf Hf O O O O Hf O Hf O Hf Hf O O Hf Hf Hf O O Hf O O Hf O Hf O O O O Hf O Hf O O O O O O O O Ga Ga Ba Ga O Ga O O O Ga O O Ga O Ba", "tags": "0111000110110110100101010110110110111100010001011111101100011000100111012211111112222121122112112121121111221221212222211222112122222111221121211111111111111111111", "positions_angstrom": [[1.367, 3.552, 9.447], [1.001, 4.853, 11.717], [6.958, 4.758, 9.912], [4.56, 4.519, 12.816], [2.68, 0.043, 7.652], [1.785, 3.06, 7.951], [7.221, 2.867, 6.336], [4.391, 9.496, 13.457], [8.874, 9.106, 11.335], [1.906, 1.447, 7.884], [6.33, 9.086, 11.69], [4.955, 8.568, 12.311], [5.672, 4.278, 9.039], [1.637, 1.787, 20.822], [5.102, 7.078, 12.953], [3.459, 10.0, 8.998], [4.044, 2.16, 13.742], [0.466, 3.497, 7.025], [2.461, 7.602, 8.977], [2.772, 1.734, 14.702], [6.526, 1.433, 5.934], [1.793, 3.144, 17.059], [8.234, 2.994, 7.688], [7.522, 9.873, 10.973], [9.153, 5.465, 6.958], [5.728, 5.631, 12.672], [10.446, 8.575, 17.422], [6.089, 9.77, 7.168], [7.626, 0.914, 11.382], [7.041, 2.386, 11.539], [8.081, 5.749, 9.276], [10.459, 8.968, 11.253], [0.266, 2.238, 11.63], [5.876, 3.805, 6.548], [3.018, 0.297, 15.326], [0.301, 7.42, 11.702], [6.35, 5.571, 11.187], [1.324, 3.385, 11.075], [10.291, 7.312, 8.271], [7.688, 7.738, 7.746], [4.943, 3.433, 7.859], [9.47, 0.903, 13.825], [8.811, 6.591, 8.079], [9.366, 3.856, 6.805], [3.839, 0.305, 6.504], [3.807, 8.413, 11.141], [5.399, 0.698, 6.901], [2.837, 2.968, 11.51], [9.043, 5.267, 12.405], [6.867, 5.332, 13.817], [0.447, 2.394, 16.6], [0.033, 5.943, 12.438], [8.198, 4.388, 13.495], [5.242, 8.067, 8.958], [7.636, 3.378, 10.414], [1.46, 1.669, 13.78], [3.756, 8.474, 9.53], [8.5, 3.417, 5.416], [6.584, 8.789, 8.336], [5.412, 2.368, 11.499], [0.328, 6.251, 13.993], [1.533, 9.385, 7.355], [3.312, 3.668, 7.649], [7.314, 9.8, 9.385], [7.504, 3.032, 12.939], [0.505, 9.265, 9.748], [5.182, 1.82, 8.091], [0.236, 1.124, 12.872], [3.05, 7.199, 18.609], [4.197, 2.999, 12.362], [1.046, 8.33, 8.534], [0.639, 10.108, 12.234], [8.485, 9.703, 23.05], [4.987, 0.638, 24.577], [6.787, 7.294, 18.506], [8.271, 10.302, 15.142], [1.486, 9.529, 20.778], [4.999, 5.906, 18.741], [8.614, 9.342, 20.876], [5.017, 9.486, 20.96], [10.097, 2.961, 20.374], [10.232, 5.57, 22.768], [1.48, 4.451, 23.054], [3.235, 0.315, 22.765], [3.233, 5.562, 22.759], [1.254, 9.474, 17.854], [10.235, 0.32, 22.757], [4.917, 4.147, 21.045], [1.546, 5.569, 19.152], [6.735, 7.038, 24.15], [1.483, 0.637, 24.578], [3.525, 9.881, 18.928], [1.56, 0.523, 19.336], [1.48, 3.079, 24.528], [1.482, 4.246, 20.794], [10.264, 7.383, 18.553], [4.98, 3.08, 24.532], [8.418, 5.648, 18.467], [3.232, 3.036, 22.572], [5.45, 5.906, 16.78], [6.67, 3.177, 20.462], [8.482, 5.89, 24.584], [8.027, 1.978, 19.649], [6.601, 4.72, 19.132], [10.138, 4.663, 19.177], [10.201, 1.131, 19.156], [10.233, 8.293, 22.571], [6.734, 8.292, 22.567], [6.793, 8.407, 20.314], [10.234, 7.04, 24.156], [4.984, 5.889, 24.573], [1.458, 6.99, 20.64], [10.235, 3.044, 22.57], [8.485, 4.031, 21.028], [3.235, 7.035, 24.146], [3.234, 8.288, 22.563], [10.236, 1.787, 24.152], [6.736, 0.319, 22.76], [6.735, 1.785, 24.155], [3.266, 3.075, 20.395], [8.294, 1.357, 16.642], [8.485, 0.637, 24.578], [1.484, 9.702, 23.049], [3.234, 1.785, 24.156], [10.057, 7.88, 20.599], [3.421, 4.674, 19.102], [8.484, 8.332, 24.523], [3.312, 8.293, 20.48], [4.983, 8.33, 24.521], [8.486, 3.079, 24.525], [4.984, 4.447, 23.053], [6.735, 5.566, 22.762], [8.484, 4.454, 23.055], [4.978, 1.918, 19.832], [6.842, 10.055, 19.001], [8.432, 6.803, 20.387], [1.486, 8.33, 24.522], [4.985, 9.701, 23.049], [5.184, 0.841, 17.005], [5.038, 10.116, 15.379], [1.486, 5.889, 24.579], [2.356, 2.301, 18.408], [6.729, 3.04, 22.574], [9.024, 8.624, 14.371], [0.517, 7.838, 16.119], [1.558, 4.708, 17.302], [5.004, 7.094, 20.374], [6.585, 0.598, 14.523], [8.435, 0.594, 18.417], [2.953, 8.706, 17.509], [6.006, 3.163, 16.017], [9.276, 2.957, 16.331], [8.976, 3.97, 14.804], [6.665, 7.29, 16.584], [8.435, 6.581, 16.51], [9.167, 9.551, 17.291], [8.263, 4.009, 17.396], [5.189, 0.403, 18.783], [3.923, 8.464, 16.076], [6.657, 8.912, 15.828], [9.605, 7.094, 15.135], [2.863, 2.914, 15.83], [2.048, 8.493, 14.095]]}, "structure_after_r2SCAN": {"cell_angstrom": [10.5, 10.5, 30.0], "elements": "O O Si O Si Si Si O O O O Si O O O O O O O Si O Si O Si O Si Si O O Si O Si O O O O O Si O O Si O Si Si O O Si O O O O Si Si O O O Si O Si O O O O O O O O Si O Si Si O Hf O O Hf O Hf O O Hf O Hf O O O O O Hf Hf O O Hf O O O O Hf O O Hf O O O O O O O Hf Hf O O O O Hf O Hf O Hf Hf O O Hf Hf Hf O O Hf O O Hf O Hf O O O O Hf O Hf O O O O O O O O Ga Ga Ba Ga O Ga O O O Ga O O Ga O Ba", "tags": "0111000110110110100101010110110110111100010001011111101100011000100111012211111112222121122112112121121111221221212222211222112122222111221121211111111111111111111", "positions_angstrom": [[1.367, 3.552, 9.447], [1.108, 4.886, 11.723], [6.974, 4.742, 9.905], [4.648, 4.501, 12.873], [2.68, 0.043, 7.652], [1.785, 3.06, 7.951], [7.221, 2.867, 6.336], [4.57, 9.55, 13.436], [8.95, 9.137, 11.341], [1.906, 1.447, 7.884], [6.438, 8.996, 11.664], [5.041, 8.572, 12.29], [5.672, 4.278, 9.039], [1.988, 1.977, 20.78], [5.114, 7.07, 12.932], [3.459, 10.0, 8.998], [4.171, 2.095, 13.682], [0.466, 3.497, 7.025], [2.461, 7.602, 8.977], [2.923, 1.773, 14.703], [6.526, 1.433, 5.934], [2.059, 3.321, 17.009], [8.234, 2.994, 7.688], [7.584, 9.865, 10.966], [9.153, 5.465, 6.958], [5.787, 5.634, 12.68], [10.724, 8.747, 17.388], [6.089, 9.77, 7.168], [7.671, 0.904, 11.386], [7.126, 2.395, 11.524], [8.081, 5.749, 9.276], [10.531, 8.997, 11.278], [0.391, 2.262, 11.638], [5.876, 3.805, 6.548], [3.181, 0.358, 15.374], [0.395, 7.449, 11.691], [6.379, 5.549, 11.185], [1.418, 3.418, 11.076], [10.291, 7.312, 8.271], [7.688, 7.738, 7.746], [4.943, 3.433, 7.859], [9.615, 0.993, 13.813], [8.811, 6.591, 8.079], [9.366, 3.856, 6.805], [3.839, 0.305, 6.504], [3.851, 8.455, 11.146], [5.399, 0.698, 6.901], [2.944, 3.018, 11.472], [9.142, 5.331, 12.365], [6.968, 5.381, 13.789], [0.696, 2.588, 16.57], [0.139, 5.983, 12.437], [8.303, 4.446, 13.453], [5.242, 8.067, 8.958], [7.689, 3.369, 10.363], [1.609, 1.684, 13.787], [3.756, 8.474, 9.53], [8.5, 3.417, 5.416], [6.584, 8.789, 8.336], [5.502, 2.4, 11.466], [0.438, 6.302, 13.987], [1.533, 9.385, 7.355], [3.312, 3.668, 7.649], [7.314, 9.8, 9.385], [7.619, 3.09, 12.887], [0.505, 9.265, 9.748], [5.182, 1.82, 8.091], [0.387, 1.154, 12.872], [3.387, 7.39, 18.606], [4.293, 3.0, 12.349], [1.046, 8.33, 8.534], [0.754, 10.129, 12.235], [8.834, 9.928, 23.015], [5.336, 0.864, 24.542], [7.083, 7.484, 18.513], [8.457, 10.429, 15.152], [1.842, 9.748, 20.762], [5.326, 6.068, 18.815], [8.956, 9.551, 20.829], [5.347, 9.727, 20.909], [10.427, 3.163, 20.336], [10.581, 5.796, 22.733], [1.829, 4.677, 23.019], [3.584, 0.54, 22.73], [3.582, 5.787, 22.724], [1.54, 9.622, 17.84], [10.584, 0.545, 22.722], [5.257, 4.372, 20.994], [1.873, 5.758, 19.108], [7.084, 7.263, 24.115], [1.832, 0.862, 24.543], [3.825, 10.073, 18.889], [1.884, 0.722, 19.294], [1.829, 3.304, 24.493], [1.812, 4.447, 20.758], [10.545, 7.558, 18.517], [5.329, 3.306, 24.497], [8.734, 5.82, 18.445], [3.581, 3.262, 22.537], [5.721, 6.04, 16.839], [7.01, 3.365, 20.443], [8.831, 6.116, 24.549], [8.353, 2.165, 19.627], [6.955, 4.91, 19.141], [10.477, 4.846, 19.128], [10.525, 1.325, 19.115], [10.582, 8.519, 22.536], [7.083, 8.517, 22.532], [7.117, 8.617, 20.291], [10.583, 7.266, 24.121], [5.333, 6.114, 24.538], [1.775, 7.192, 20.594], [10.584, 3.269, 22.535], [8.831, 4.231, 20.99], [3.584, 7.261, 24.112], [3.583, 8.513, 22.528], [10.584, 2.012, 24.117], [7.085, 0.544, 22.725], [7.084, 2.01, 24.12], [3.601, 3.272, 20.365], [8.523, 1.516, 16.624], [8.834, 0.862, 24.543], [1.833, 9.927, 23.014], [3.583, 2.01, 24.121], [10.376, 8.067, 20.578], [3.727, 4.854, 19.076], [8.832, 8.558, 24.488], [3.63, 8.504, 20.452], [5.332, 8.555, 24.486], [8.835, 3.304, 24.491], [5.332, 4.672, 23.018], [7.084, 5.792, 22.727], [8.833, 4.679, 23.02], [5.306, 2.136, 19.764], [7.153, 10.25, 18.969], [8.754, 6.996, 20.384], [1.835, 8.556, 24.487], [5.334, 9.926, 23.014], [5.413, 0.969, 16.97], [5.242, 10.245, 15.348], [1.835, 6.115, 24.544], [2.652, 2.498, 18.349], [7.078, 3.265, 22.54], [9.187, 8.749, 14.342], [0.732, 8.001, 16.067], [1.896, 4.896, 17.245], [5.329, 7.312, 20.398], [6.784, 0.715, 14.49], [8.746, 0.776, 18.401], [3.249, 8.885, 17.488], [6.224, 3.314, 16.044], [9.511, 3.102, 16.299], [9.092, 4.036, 14.754], [6.894, 7.445, 16.605], [8.662, 6.736, 16.502], [9.451, 9.73, 17.265], [8.565, 4.18, 17.389], [5.492, 0.58, 18.762], [4.192, 8.56, 16.052], [6.867, 9.069, 15.855], [9.793, 7.25, 15.117], [3.083, 3.02, 15.75], [2.292, 8.477, 14.087]]}, "run_times": ["melt and quench of 2 cells with the learned potential PET-MAD, 64 runs (163 atoms): 2,168 to 7,586 s each on 4 vCPUs (AMD EPYC, Intel Xeon).", "r²SCAN relaxation, 128 runs (163 atoms): 116 to 710 s each on 16 vCPUs (AMD EPYC, Intel Xeon).", "HSE06 single point, 4 runs (163 atoms): 454 to 679 s each on 16 vCPUs (AMD EPYC)."]}